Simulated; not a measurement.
{"formula": "CaRuIrSi2", "space_group": "I-4m2", "property": "relaxed structure and formation energy", "method": {"name": "r²SCAN", "program": "dft", "known_error": "On alloys and other crystals with few anions or none in our tests, it missed measured formation enthalpies by 0.05 eV per atom and volumes by 1.5% on average. Its competing phases and elements may have used one too. Put on one zero, their energies agreed within 0.13 meV per atom in nine of ten, but about one magnetic run in fifty ended in another state."}, "notes": ["A learned potential took the relaxation's first steps, and DFT finished it. No distortion of lower symmetry was looked for, except any that an order of spins or orbitals brings, so the crystal may be unstable against one.", "The values with spin–orbit coupling rest on a further run, with no atom moved. All the others leave it out.", "The hull is built from a list of measured and predicted phases of these elements, in the same method. Most of those were relaxed by a learned potential and then loosely by DFT, which in a few left the potential's cell as it was.", "In our tests the cohesive energies of 22 transition metals missed by 0.4 eV per atom on average, and a compound carries its elements' errors in proportion.", "The states at the Fermi level are averaged over about 0.1 eV.", "The formation energy is relative to fcc Ca, hcp Ru, fcc Ir and diamond Si.", "Our list of phases has no other structure of this formula, so none was compared."], "structure": {"cell": {"a": 4.146, "c": 9.757}, "sites": [["Ca", "2a", 0, 0, 0], ["Ru", "2c", 0, 0.5, 0.25], ["Ir", "2d", 0, 0.5, 0.75], ["Si", "4e", 0, 0, 0.3683]], "relaxed_in": "r²SCAN", "before_relaxation": {"source": "a calculated one from the Open Quantum Materials Database", "space_group": "I-4m2", "cell": {"a": 4.171, "c": 9.809}, "sites": [["Ca", "2a", 0, 0, 0], ["Ru", "2c", 0, 0.5, 0.25], ["Ir", "2d", 0, 0.5, 0.75], ["Si", "4e", 0, 0, 0.3696]]}}, "values": {"formation_energy_eV_per_atom": -0.927, "energy_above_hull_meV_per_atom": 0, "cohesive_energy_eV_per_atom": 5.9, "band_gap_eV": 0.0, "states_at_fermi_level_per_eV_per_atom": 0.49, "unenhanced_sommerfeld_coefficient_mJ_per_K2_per_mol_of_atoms": 1.15, "density_g_per_cm3": 7.71, "volume_Å3_per_atom": 16.77, "magnetic_order": "none", "formation_energy_with_spin_orbit_eV_per_atom": -0.918, "band_gap_with_spin_orbit_eV": 0.0, "states_at_fermi_level_with_spin_orbit_per_eV_per_atom": 0.5, "dimensions_of_bonding": 3, "is_polar": false, "nearest_neighbours_Å": {"Ir–Si": 2.37, "Ru–Si": 2.37, "Ca–Si": 3.2}, "neighbours": {"Ca": "8 Si at 3.20 Å, 4 Ru at 3.20 Å and 4 Ir at 3.20 Å [2 more Si at 3.59 Å]", "Ru": "4 Si at 2.37 Å, 4 Ir at 2.93 Å and 4 Ca at 3.20 Å", "Ir": "4 Si at 2.37 Å, 4 Ru at 2.93 Å and 4 Ca at 3.20 Å", "Si": "2 Ru at 2.37 Å, 2 Ir at 2.37 Å, 1 Si at 2.57 Å and 4 Ca at 3.20 Å [1 more Ca at 3.59 Å]"}, "lowest_mixture_of_other_formulas": [{"formula": "CaIr2Si2", "space_group": "I4/mmm", "share_of_atoms": 0.5, "formation_energy_eV_per_atom": -1.022, "structure_is_by_analogy": true}, {"formula": "CaRu2Si2", "space_group": "I4/mmm", "share_of_atoms": 0.5, "formation_energy_eV_per_atom": -0.786, "structure_is_by_analogy": true}], "energy_above_that_mixture_meV_per_atom": -23}, "notes_on_the_results": {"notes": ["The relaxed crystal is itself among the listed phases, one from OQMD.", "No lower state came from starting with parallel or opposed spins."]}, "run_times": {"relaxation_and_ground_state": ["The learned potential PET-MAD, first guess at the structure, which DFT may not use (5 atoms): 11 s on 4 vCPUs (Intel Xeon).", "r²SCAN single point, 11 runs: from 7 s (5 atoms, 400 k-points, light settings) to 56 s (10 atoms, 216 k-points, spin-polarised, light settings) on 4 vCPUs (AMD EPYC), summing to 3.4 min.", "r²SCAN single point (10 atoms, 256 k-points, spin-polarised, light settings): 19 s on 16 vCPUs (AMD EPYC).", "r²SCAN relaxation (5 atoms, 512 k-points, 5 steps): 19 s on 4 vCPUs (AMD EPYC).", "r²SCAN single point with band energies (5 atoms, 512 k-points, bands at 284 k-points): 22 s on 4 vCPUs (AMD EPYC).", "r²SCAN single point with density of states (5 atoms, 243 k-points, 1,944-point k-mesh for the density of states): 13 s on 4 vCPUs (AMD EPYC).", "r²SCAN+SOC single point with density of states (5 atoms, 243 k-points, 1,944-point k-mesh for the density of states): 14 s on 16 vCPUs (AMD EPYC).", "Together these used 27 vCPU-minutes."]}}